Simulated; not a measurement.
{"formula": "SrCu2O3", "space_group": "Cmmm", "property": "barrier to an ion's migration", "of": {"ion": "Sr", "charge": 2, "mechanism": "vacancy", "path": "the easiest"}, "method": {"name": "HSE06 in a supercell, on paths from nudged elastic bands in the learned potential PET-OMat", "program": "The DFT code, with UPET 0.3.1 and ASE 3.30 for the paths", "known_error": "In our tests on 21 barriers of charged defects in insulators, nearly all of them vacancies, HSE06 missed the measured one by 0.16 eV on average and was too low in 17, where r²SCAN missed by 0.13 eV; none of those tests was on a magnet."}, "notes": ["The barrier is the least energy, above the lowest form of one isolated vacancy, at which the hops that were found join into an endless path. The energy to make the vacancy, its binding to other defects, and zero-point motion are left out.", "The supercell has 96 atoms and repeats every 10.5 Å, with the crystal's lattice held. The vacancy is made by removing Sr²⁺, against a uniform background charge, so no polaron goes with it. The lattice is r²SCAN's, and HSE06's own could give another barrier. The potential has no notion of charge, so its own energies may be those of another charge.", "The potential's own figures and the size corrections come from structures that the learned potential PET-OMat relaxed and DFT didn't. The potential was trained on PBE, and has no notion of charge.", "Each energy has its own size correction, for the strain between the defect and its periodic copies, which the potential finds in a cell of 288 atoms. By a sum over point charges, the charge's interaction with its copies makes the barrier too high by about 0.7 eV divided by the static permittivity, which wasn't calculated.", "HSE06 samples the supercell's whole zone with one special k-point.", "The search follows a limited number of forms and hops, and can miss a lower path.", "Fixed settings of the search for hops, unless a run says otherwise: BFGS relaxes the defect's forms to 0.015 eV/Å or for 150 steps, whichever comes first. Each hop is first relaxed halfway along, in up to 5 of the roomiest ways past the atoms in between. Only hops that may bear on a barrier, and a few more, get a band, by one of those ways. Another way gets one only if its middle lies below that band's top, so a lower way can be missed. A band starts with 5 to 9 images between its ends, and has springs of 1 eV/Å² and the improved tangent. FIRE moves it to 0.3 eV/Å or for 25 steps, and then, with its top image climbing and looser limits for the others, to 0.04 eV/Å or for 80 steps. A band that passes a resting place is split there. A top image that hasn't settled is then moved on its own, by BFGS. A hop is given up if its ends relax to other places, if over 0.12 eV/Å is left on its top image, or if an atom jumps over 2.2 Å between images. In a larger cell BFGS relaxes each form and saddle to 0.01 eV/Å or for 110 steps, with a saddle kept from moving along its unstable mode, or along its band if none is found. It counts as lost there if its fastest atom's distance to one of its 4 nearest neighbours changes by over 0.3 Å. Any band still running 120 minutes into the search is stopped, and so is any relaxation at 180 minutes.", "Fixed settings of the denser bands in PET-OMat: up to 12 hops that still have no saddle, and may decide the easiest path or the barrier that was asked for, get such bands from two starts, and keep the lower. Those have 7 to 35 images between their ends, whatever number the run has set, and springs of 5 eV/Å². FIRE moves them whole for up to 250 steps, and only then do their top images climb, by BFGS. They are given up 220 minutes into the search, and in this potential the search's other two limits on time are 180 minutes longer than usual.", "Fixed settings of DFT's correction of a hop: it takes up to 10 quasi-Newton steps, which start from the potential's force constants and move no atom over 0.2 Å. They end once the next is predicted to change the energy by under 0.02 eV, or 0.06 after the last that is allowed, and that change is added. A saddle whose first forces reach 0.15 eV/Å (rms) is also tested by a step off it, if any step is left. HSE06 takes its own such steps after the semilocal functional's, from that one's geometry and force constants wherever it has settled the cell.", "The remaining notes are on the crystal's structure and ground state.", "The measured crystal that matches it was made under high pressure, and may be only metastable at normal pressure.", "r²SCAN can choose the wrong magnetic order, or give one to a crystal that really has none."], "caution": "Some of these results are doubtful; see the notes after them.", "values": {"barrier_eV": 2.65, "path_crosses_the_crystal": "along a", "hops_calculated_in_DFT": [{"between": "two Sr sites", "length_Å": 3.92, "direction": "along a", "saddle_above_the_lowest_form_eV": 2.65}], "neighbours_of_the_moving_ion": {"at_the_limiting_saddle": "2 O at 2.33 Å and 2 Cu at 2.66 Å", "nearest_other_atom_there": "O at 2.95 Å", "nearest_O_there_had_they_not_moved": "1.89 Å", "nearest_O_when_it_is_on_its_lattice_site": "8 at 2.63 Å"}, "size_correction_in_the_barrier_eV": -0.12, "by_the_learned_potential_alone": {"barrier_eV": 2.15, "energies_along_the_limiting_hop_without_size_correction_eV": [0.0, 0.51, 1.54, 2.16, 2.27, 2.15, 1.52, 0.5, 0.0], "limiting_hop_bows_by_Å": 1.1}}, "structure": {"cell": {"a": 3.92, "b": 11.526, "c": 3.504}, "sites": [["Sr", "2a", 0, 0, 0], ["Cu", "4j", 0, 0.3347, 0.5], ["O", "2c", 0.5, 0, 0.5], ["O", "4j", 0, 0.1703, 0.5]], "relaxed_in": "r²SCAN", "starting_structure": "a calculated one from the Materials Project"}, "ground_state": {"method": "r²SCAN", "program": "dft", "energy_above_hull_meV_per_atom": 8, "magnetic_order": "antiferromagnetic"}, "notes_on_the_results": {"notes": ["For comparison, r²SCAN by the DFT code puts the limiting saddle 2.46 eV above the same form of the vacancy, with the same correction for the cell's size, where HSE06 has 2.65.", "The supercell's net moment is 0.0 μB with the vacancy at rest, and 0.0 at the saddle. Each was started from one pattern of spins, and other states of the spins or orbitals, which weren't searched, could shift the barrier.", "On the vacancy as r²SCAN had relaxed it, HSE06 found forces of 0.09 eV/Å (rms), and took 1 step, which moved atoms by up to 0.09 Å. On the saddle as r²SCAN had relaxed it, HSE06 found forces of 0.13 eV/Å (rms), and took 2 steps, which moved atoms by up to 0.17 Å.", "Of 4 candidate hops, the potential has a finished band for 3. With no correction for the cell's size, it has the limiting hop's top at 2.27 eV. The lowest hops that this calculation left to the potential are one of 3.50 Å along c, with its top at 2.82 eV; one of 6.09 Å along ⟨110⟩, at 3.24 eV. Those with no finished band include one of 5.26 Å along ⟨101⟩, whose roughly relaxed middle lies at 4.83 eV.", "HSE06's barrier was sought only for the easiest path. In the semilocal functional, the easiest path takes 2.46 eV, and joining hops into one network in all three directions takes 3.75 eV, by a calculation that rests partly on structures which only the potential relaxed. The search tries no hop longer than 6.3 Å, and the 3.75 eV hop is nearly that long, so it may have missed a lower path.", "To the potential this lattice is squeezed, with a mean pressure of 3.6 GPa, which can shift its own values. PET-OMat takes no spins as input, and learned mostly from parallel ones.", "In the supercell the potential has 2.27 eV for the saddle that limits its own easiest path, and on the same structures, with no atom moved, a second potential, MACE-MPA-0, has 1.92 eV.", "The remaining notes are on the crystal's structure and ground state.", "The crystal's relaxation began in space group Pmmn with 12 atoms in the primitive cell, and ended within 0.03 Å of the higher symmetry of space group Cmmm.", "Without a U, the gap in r²SCAN of a compound with moments on an open d shell can be several times too narrow."]}, "run_times": {"this_property": ["PBEsol+U single point, 2 runs (24 atoms, 8 k-points, spin-polarised): 7 to 14 s each on 4 vCPUs (Intel Xeon 6975P-C).", "PBEsol+U search for the lowest filling of the orbitals (24 atoms, 8 k-points, spin-polarised, light settings): 17 s on 4 vCPUs (Intel Xeon 6975P-C).", "HSE06 single point, 2 runs (24 atoms, 8 k-points, spin-polarised): 23 to 24 s each on 16 vCPUs (AMD EPYC).", "HSE06 single point, 5 runs (95 atoms, 1 k-point, spin-polarised, charged cell): 1.9 to 2.6 min each on 32 vCPUs (AMD EPYC), summing to 11 min.", "r²SCAN single point (24 atoms, 8 k-points, spin-polarised): 12 s on 4 vCPUs (AMD EPYC).", "r²SCAN single point, 9 runs (95 atoms, 1 k-point, spin-polarised, charged cell): 22 to 28 s each on 16 vCPUs (AMD EPYC), summing to 3.7 min.", "The learned potential PET-OMat, relaxations and nudged elastic bands for a vacancy's hops, then single points of the smaller cell in MACE-MPA-0 (95 atoms, at least 3 paths, minima and saddles relaxed again with 287 atoms): 3.5 min on 16 vCPUs (AMD EPYC).", "The learned potential PET-OMat, finite-difference Hessian to precondition DFT's steps, 2 runs (95 atoms): 97 s to 1.7 min each on 4 vCPUs (AMD EPYC).", "Together these used 8.5 vCPU-hours."]}}